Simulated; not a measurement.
{"formula": "HgCd2O3", "space_group": "R-3m", "property": "point defect", "of": {"defect": "interstitial Hg"}, "method": {"name": "HSE06 supercell at one k-point, with the atoms held where r²SCAN left them after a search in PBEsol, and corrected for its size", "program": "VASP 6.6.1, with our DFT code for the band gap and the permittivities, and pydefect 0.10.1 for the correction", "known_error": "This sort of defect wasn't checked systematically, but donors' levels deeper than 0.1 eV were 0.3 eV from measured ones on average, and anion vacancies' 0.5 eV."}, "notes": ["Charges from +2 to 0 were calculated, in a supercell of 54 atoms whose images lie 10.3 Å apart. There, at one mean-value k-point, away from Γ, VASP relaxed eight defect structures with PBEsol, and then, with r²SCAN, the best at each charge that the defect held. A relaxation stops, often at its first step in the second functional, once it is predicted to gain under 4 meV more in the first or 8 meV in the second, and that gain is counted. One that runs out of steps may have up to 50 meV left. The size correction (after Kumagai and Oba) uses a static permittivity of 11.8 to 12.6 by axis.", "Only its likeliest places were calculated, so a lower one may have been missed. Only the nearest neighbours are listed, so longer bonds may be left out.", "A shallow level's depth isn't the hybrid's own, since the model takes its mass and permittivity from the study in r²SCAN.", "The remaining notes are on the crystal's structure and ground state.", "The gap of an oxide of Zn, Cd, In or tetravalent Sn in r²SCAN is often half the real one."], "caution": "Some of these results are doubtful; see the notes after them.", "structure": {"cell": {"a": 3.42, "c": 26.827}, "sites": [["Hg", "3a", 0, 0, 0], ["Cd", "6c", 0, 0, 0.2161], ["O", "3b", 0, 0, 0.5], ["O", "6c", 0, 0, 0.0736]], "relaxed_in": "r²SCAN", "starting_structure": "a calculated one from the Alexandria database"}, "values": {"host_band_gap_eV": 1.31, "stable_charges": [2, 1, 0], "further_charges_may_be_stable": true, "transition_levels": [{"charges": "+2/+1", "above_valence_band_eV": 1.24, "below_conduction_band_eV": 0.07, "kind": "shallow donor"}, {"charges": "+1/0", "above_valence_band_eV": 1.3, "below_conduction_band_eV": 0.02, "kind": "shallow donor"}]}, "ground_state": {"method": "r²SCAN", "program": "our DFT code", "energy_above_hull_meV_per_atom": 7, "magnetic_order": "none"}, "notes_on_the_results": {"notes": ["VASP then ran HSE06 on three of the defect's structures and on the perfect cell, with the atoms held. Those are the states that were stable in r²SCAN or might become so, and the hybrid hasn't tested any other charge. The valence-band top is the perfect cell's highest level, moved by r²SCAN's step from its k-point to the true top, and the gap of 1.3 eV is HSE06's by our DFT code. These values leave out spin–orbit coupling, which widens the ground state's gap by 0.03 eV.", "As the Fermi level rises through the gap, the defect's charge goes from +2 to +1, then 0. (+2/+1) is shallow: no deeper state of its electron was found, and a hydrogen-like model with a calculated band mass of 0.2 free-electron masses binds it by roughly 0.074 eV. (+1/0) is shallow: no deeper state of its electron was found, and a hydrogen-like model with a calculated band mass of 0.2 free-electron masses binds it by roughly 0.019 eV. No negative state was found to be stable in the gap.", "Counting from the valence-band top, the study from r²SCAN's energies, in the same gap, has (+2/0) at 1.13 eV.", "At a charge of +2, it has 2 O at 2.08 Å, and one Cd atom has moved 0.8 Å away from it.", "No run was made at a negative charge, since the search stops where PBEsol shows no level of the defect's own for more electrons, so such a state isn't ruled out."]}, "run_times": {"this_property": ["Our DFT code, r²SCAN single point (6 atoms, 98 k-points): 15 s on 4 vCPUs (Intel Xeon).", "Our DFT code, HSE06 single point with band energies, 2 runs (6 atoms, 169 k-points): 24 s (bands at 1 k-point) and 40 s (bands at 3 k-points) on 16 vCPUs (AMD EPYC).", "Our DFT code, r²SCAN single point with band energies (6 atoms, 432 k-points, bands at 4 k-points): 6 s on 4 vCPUs (AMD EPYC).", "Our DFT code, r²SCAN DFPT Γ-point phonons, permittivity and Born charges with their ground state (6 atoms, 512 k-points, 1,352-point k-mesh for the density and further k-points of its own for the field's response): 15 min on 4 vCPUs (Intel Xeon Platinum 8488C).", "pydefect, finite-size charge corrections, 10 runs: 2 s each on 4 vCPUs, summing to 20 s.", "Its runs, timed or not, include those on the perfect crystal, and the semilocal search for the defect's structures."]}}